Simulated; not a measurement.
{"formula": "CdZn4Se5", "space_group": "I-4m2", "property": "spin–orbit splittings at the band edges", "method": {"name": "r²SCAN with spin–orbit coupling", "program": "dft", "known_error": "In our tests on 11 semiconductors with no atom heavier than tellurium, r²SCAN's split-off energies were typically 5% under the measured ones (in Carrier and Wei, arXiv:cond-mat/0403409), while its gaps are usually too narrow, and its spin splittings have had only one test against measurement (Sakano et al., arXiv:1205.3005)."}, "notes": ["The bands, and so the gap, were made self-consistent with spin–orbit coupling, with no atom moved.", "The remaining notes are on the crystal's structure and ground state.", "The gap in r²SCAN is typically 20 to 30% too narrow, by our tests."], "caution": "The crystal's structure or ground state is in some doubt; see the notes after the results.", "values": {"r²SCAN_gap_without_the_coupling_eV": 1.59, "r²SCAN_gap_with_the_coupling_eV": 1.47, "valence_top_at": "Γ", "conduction_bottom_at": "Γ", "valence_split_off_energy_eV": 0.36, "valence_spin_splitting_meV": 0, "valence_spin_splitting_coefficient_α_eV_Å": "under 0.05", "conduction_spin_splitting_meV": 0, "conduction_spin_splitting_coefficient_α_eV_Å": "under 0.05"}, "measured": ["Measured on Cd0.2Zn0.8Se (alloy, zincblende, F-43m): band gap 2.37 eV (film, 300 K, spectroscopic ellipsometry)."], "structure": {"cell": {"a": 4.058, "c": 28.981}, "sites": [["Cd", "2a", 0, 0, 0], ["Zn", "4e", 0, 0, 0.2019], ["Zn", "4e", 0, 0, 0.3944], ["Se", "2c", 0, 0.5, 0.25], ["Se", "4f", 0, 0.5, 0.0578], ["Se", "4f", 0, 0.5, 0.6538]], "relaxed_in": "r²SCAN", "starting_structure": "a calculated one from the Materials Project"}, "ground_state": {"method": "r²SCAN", "program": "dft", "energy_above_hull_meV_per_atom": 9, "magnetic_order": "none"}, "notes_on_the_results": {"notes": ["Without the coupling, the valence edge at Γ has three levels within 85 meV. With it, the second pair of levels there lies 49 meV lower than the first, and the third 393 meV lower. That fits one threefold level which the crystal field has split, with a split-off energy of 362 meV, though the levels' orbitals weren't examined.", "Without the coupling, the conduction edge isn't a threefold level that lies clear of the other bands, so it gets no split-off energy.", "Spins at the valence edge: the band's two branches lie within 1 meV of each other. Near Γ they have no splitting that is linear in k, or one with a coefficient under 0.05 eV Å.", "Spins at the conduction edge: the band's two branches lie within 1 meV of each other. Near Γ they have no splitting that is linear in k, or one with a coefficient under 0.05 eV Å.", "The remaining notes are on the crystal's structure and ground state.", "Learned potentials relaxed some other structures of this formula and put them higher, and DFT didn't calculate them, so one may still be lower."]}, "run_times": {"this_property": ["r²SCAN+SOC single point with band energies (10 atoms, 49 k-points, with a search for the band edges): 1.9 min on 16 vCPUs (AMD EPYC)."]}}